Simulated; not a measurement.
{"film": "hydrogenated amorphous silicon, with 10% H", "guest": "Hf", "method": "Plane-wave PAW DFT in our DFT code, at Γ, in fixed periodic cells with one added atom of the guest. Many starts were proposed by a learned potential, and r²SCAN found every structure here, with a cutoff of 330 eV, coarse grids and a held total spin. Energies are single points at those structures, with a free spin and the program's search for lower electronic states, in r²SCAN, r²SCAN+rVV10 and PBEsol at 570 eV, and in HSE06 and DD-PBE0 at 510 eV. (The cutoffs are smooth, and the program's warnings quote their upper ends, 10% higher.) Another method may prefer another site, spin or path than r²SCAN's. DD-PBE0 is PBE0 with 1/ε∞ of exact exchange, here 0.09. A full shell with a wide gap was tested for a magnetic state only in r²SCAN. There is no spin–orbit coupling, and no thermal or zero-point term. A cell's highest filled and lowest empty Kohn–Sham levels are given where they lie at the guest, shifted for its images, which can put them outside the gap.", "cells": "The film is modelled by 6 periodic cells, with no surface, which were chosen from 20 for a low energy, a wide gap and few dangling bonds. First learned NEP potentials quenched them from the melt at a median rate of about 20 K/ps and a chosen density, with springs against gas molecules, and the learned PET-MAD-S 1.6 annealed those. r²SCAN, in an earlier build of our DFT code, then aged each by keeping whichever of over 100 local disturbances lowered it, and r²SCAN+rVV10 relaxed it to zero stress. This record uses 3 of them.", "check_against_measurements": "We found no measured energy of solution or charge level to check these against. Ten ions' bonds in silica, two silicate glasses and As₂Se₃ were a mean of 3.7% from those in X-ray absorption, and mostly too long, which missed our mark of 3%. The measured ions have compensating charges nearby, which these lack, and six are in a glass of another composition.", "known_errors": "Cells scatter by a median 0.14 eV, and in 10 trials another seed's first search moved the stablest energy by a mean of 0.15 eV (each about 6% of a typical one), and at worst by 0.65 eV. In cells four times as large, 9 energies at charge +1 moved by a mean of 0.02 eV (about 1%), 16 at +2 by 0.10 eV (2%), and 10 at higher charges by 0.25 eV (5%), and at worst by 0.53 eV. About a tenth of charged sites have a potential that is centred away from the guest, and can be further off. VASP's r²SCAN, at the same structures, differed from 21 energies of solution by a mean of 0.04 eV (1.5%). A search twice as hard found a site over 0.1 eV lower for 16 of 81 charges, and ended that much higher for 3. Real films have rarer and deeper sites, and other defects, than a few small cells do, and their density may differ.", "film_alone": {"atoms_in_a_cell": {"H": 12, "Si": 108}, "density_g_per_cm3": 2.16, "r²SCAN_permittivity_at_Γ_as_a_median_of_three_cells": {"static": 11.52, "optical": 11.04}, "gap_at_Γ_eV": {"r²SCAN": 1.27, "r²SCAN+rVV10": 1.26, "PBEsol": 1.04, "HSE06": 1.65, "DD-PBE0": 1.51}}, "definitions": "An energy of solution is that of moving one atom from its own crystal (hcp Hf, relaxed in each semilocal method on a dense mesh), or from the vacuum, to the lowest site found in a cell. Any electrons go to or from the middle of that method's gap. A real contact sets another Fermi level, and each eV higher adds the charge × 1 eV, so a negative energy needn't mean that the metal dissolves. A charge is the whole cell's, and needn't be the guest's oxidation state. Its images are corrected by Kumagai and Oba's scheme. Charges from 0 to +4 were tried. A learned potential relaxed over 100 starts in a cell, in its voids and its bonds, and at each charge r²SCAN relaxed the lowest few and some others. The guest replaces no atom, so a slow reaction with the film could end lower. A charge has values only if r²SCAN leaves no loose electron, hole or spin in the film in at least half of the cells, though the film's own bonds may take up or give a pair of electrons. A level under 0 or over the gap lies in a band. Two of the film's atoms count as bonded up to 0.33 Å over their covalent radii's sum, unless both are Si, Ge, B or P and they share two or more N, O or C neighbours. A bond is listed as broken or made only if their distance also changes by over 0.5 Å, and a metal's contacts with metals, Si or Ge aren't listed.", "stablest_charge_at_mid-gap": {"r²SCAN": "0", "r²SCAN+rVV10": "0", "PBEsol": "0", "HSE06": "0", "DD-PBE0": "0"}, "its_mean_energy_of_solution_eV": {"from_its_crystal": {"r²SCAN": -0.39, "r²SCAN+rVV10": -0.47, "PBEsol": -0.43}, "from_the_free_atom": {"r²SCAN": -6.75, "r²SCAN+rVV10": -7.16, "PBEsol": -7.49, "HSE06": -6.36, "DD-PBE0": -6.52}}, "references'_moments_μB": {"the_free_atom": 2.0}, "mean_charge_levels_over_the_valence_edge_eV": {"r²SCAN": {"+2/+1": 0.26, "+1/0": 0.46}, "r²SCAN+rVV10": {"+2/+1": 0.25, "+1/0": 0.46}, "PBEsol": {"+2/+1": 0.2, "+1/0": 0.35}, "HSE06": {"+2/+1": 0.46, "+1/0": 0.64}, "DD-PBE0": {"+2/+1": 0.41, "+1/0": 0.58}}, "methods_agree_on": {"the_stablest_charge": true, "the_sign_from_its_crystal": true, "the_sign_from_the_free_atom": true}, "by_charge": {"0": {"mean_from_its_crystal_eV": {"r²SCAN": -0.39, "r²SCAN+rVV10": -0.47, "PBEsol": -0.43}, "mean_from_the_free_atom_eV": {"r²SCAN": -6.75, "r²SCAN+rVV10": -7.16, "PBEsol": -7.49, "HSE06": -6.36, "DD-PBE0": -6.52}, "r²SCAN_lowest_sites": {"cell 1": {"from_its_crystal_eV": -0.69, "film's_bonds_changed": {"broken": {"Si–Si": 2}}, "neighbours_Å": "Si 2.54, Si 2.63, Si 2.63, Si 2.67, Si 2.71, Si 2.91, Si 2.99, Si 2.99, Si 3.07", "cell's_moment_μB": 0, "atoms_within_3.6_Å_of_the_guest_xyz": "Si 2.02 -1.29 -0.85; Si -0.14 1.23 2.32; Si -2.43 -0.97 0.32; Si -0.14 -1.43 2.25; Si 0.59 2.29 -1.34; Si -1.67 -1.53 -1.84; Si -0.51 2.86 0.69; Si -0.77 0.43 -2.86; Si 0.20 -2.84 -1.17"}, "cell 2": {"from_its_crystal_eV": 0.02, "film's_bonds_changed": {"broken": {"Si–Si": 3}, "made": {"Si–Si": 2}}, "neighbours_Å": "Si 2.58, Si 2.65, Si 2.67, Si 2.68, Si 2.69, Si 2.79, Si 2.83, Si 2.85, Si 2.94, Si 3.04", "cell's_moment_μB": 0, "atoms_within_3.6_Å_of_the_guest_xyz": "Si 0.97 -1.92 -1.42; Si -2.44 -0.65 0.80; Si 0.78 -2.22 1.26; Si 1.34 2.23 0.66; Si -0.65 1.08 -2.38; Si -0.78 -1.01 2.48; Si 0.36 1.05 2.61; Si -0.72 2.66 -0.71; Si 2.89 0.53 -0.20; Si -2.48 1.67 0.56; Si 2.84 -1.17 1.53"}, "cell 3": {"from_its_crystal_eV": -0.49, "film's_bonds_changed": {"broken": {"Si–H": 6, "Si–Si": 14}, "made": {"Si–H": 6, "Si–Si": 12}}, "neighbours_Å": "Si 2.49, Si 2.63, Si 2.65, Si 2.73, Si 2.80, Si 2.84, Si 2.84, Si 2.85, Si 2.91", "cell's_moment_μB": 0, "highest_filled_level": {"over_the_film's_valence_edge_eV": 0.4, "share_on_the_guest": 0.14}, "atoms_within_3.6_Å_of_the_guest_xyz": "Si 0.25 -0.50 -2.43; Si -2.44 -0.44 0.89; Si 0.22 -2.63 0.14; Si -1.14 1.36 -2.08; Si 0.22 2.66 0.84; Si 1.23 -1.47 2.10; Si 2.37 1.50 0.46; Si -1.58 1.56 1.78; Si 2.32 0.48 -1.69"}}}, "+1": {"mean_from_its_crystal_eV": {"r²SCAN": -0.21, "r²SCAN+rVV10": -0.31, "PBEsol": -0.26}, "mean_from_the_free_atom_eV": {"r²SCAN": -6.57, "r²SCAN+rVV10": -6.99, "PBEsol": -7.32, "HSE06": -6.18, "DD-PBE0": -6.34}, "r²SCAN_lowest_sites": {"cell 1": {"from_its_crystal_eV": -0.48, "charge_correction_in_that_eV": 0.15, "film's_bonds_changed": {"broken": {"Si–Si": 1}}, "neighbours_Å": "Si 2.54, Si 2.66, Si 2.68, Si 2.69, Si 2.70, Si 2.88, Si 2.94, Si 2.99, Si 3.10", "cell's_moment_μB": 1.0, "guest's_Hirshfeld_moment_μB": 0.16, "atoms_within_3.6_Å_of_the_guest_xyz": "Si 2.01 -1.30 -0.86; Si -2.45 -0.99 0.33; Si -0.06 1.20 2.40; Si -0.30 -1.38 2.29; Si 0.61 2.28 -1.31; Si -1.65 -1.52 -1.81; Si -0.49 2.81 0.72; Si -0.77 0.43 -2.85; Si 0.19 -2.86 -1.16"}, "cell 2": {"from_its_crystal_eV": 0.18, "charge_correction_in_that_eV": 0.19, "film's_bonds_changed": {"broken": {"Si–Si": 3}, "made": {"Si–Si": 2}}, "neighbours_Å": "Si 2.63, Si 2.64, Si 2.67, Si 2.68, Si 2.74, Si 2.77, Si 2.80, Si 2.83, Si 3.00, Si 3.01", "cell's_moment_μB": 1.0, "guest's_Hirshfeld_moment_μB": 0.19, "atoms_within_3.6_Å_of_the_guest_xyz": "Si 0.88 -2.10 -1.32; Si -2.41 -0.72 0.78; Si 1.37 2.18 0.69; Si -0.65 1.07 -2.37; Si 0.85 -2.30 1.21; Si -0.75 -1.07 2.44; Si -0.70 2.63 -0.67; Si 0.39 0.99 2.62; Si -2.46 1.61 0.58; Si 2.96 0.52 -0.13; Si 2.91 -1.22 1.54"}, "cell 3": {"from_its_crystal_eV": -0.34, "charge_correction_in_that_eV": 0.14, "film's_bonds_changed": {"broken": {"Si–H": 6, "Si–Si": 13}, "made": {"Si–H": 6, "Si–Si": 11}}, "neighbours_Å": "Si 2.57, Si 2.60, Si 2.63, Si 2.72, Si 2.74, Si 2.74, Si 2.79, Si 2.82, Si 2.90", "cell's_moment_μB": 1.0, "guest's_Hirshfeld_moment_μB": 0.36, "highest_filled_level": {"over_the_film's_valence_edge_eV": 0.31, "share_on_the_guest": 0.26}, "lowest_empty_level": {"over_the_film's_valence_edge_eV": 0.81, "share_on_the_guest": 0.19}, "atoms_within_3.6_Å_of_the_guest_xyz": "Si 0.34 -1.17 -2.26; Si -2.41 -0.60 0.77; Si -0.96 0.95 -2.26; Si 0.20 2.61 0.74; Si 2.38 1.31 0.37; Si -1.61 1.46 1.67; Si 0.32 -2.77 -0.12; Si 1.28 -1.67 1.88; Si 2.32 0.20 -1.72"}}}, "+2": {"mean_from_its_crystal_eV": {"r²SCAN": 0.17, "r²SCAN+rVV10": 0.07, "PBEsol": 0.06}, "mean_from_the_free_atom_eV": {"r²SCAN": -6.19, "r²SCAN+rVV10": -6.61, "PBEsol": -7.0, "HSE06": -5.81, "DD-PBE0": -6.0}, "r²SCAN_lowest_sites": {"cell 1": {"from_its_crystal_eV": 0.02, "charge_correction_in_that_eV": 0.52, "film's_bonds_changed": {"broken": {"Si–Si": 1}}, "neighbours_Å": "Si 2.54, Si 2.67, Si 2.69, Si 2.74, Si 2.75, Si 2.85, Si 2.91, Si 2.98, Si 3.11", "cell's_moment_μB": 0, "atoms_within_3.6_Å_of_the_guest_xyz": "Si 1.99 -1.32 -0.85; Si 0.62 2.28 -1.25; Si -2.48 -0.99 0.37; Si -0.01 1.16 2.48; Si -0.51 -1.33 2.35; Si -1.65 -1.52 -1.76; Si -0.50 2.76 0.77; Si -0.82 0.42 -2.84; Si 0.16 -2.89 -1.14"}, "cell 2": {"from_its_crystal_eV": 0.61, "charge_correction_in_that_eV": 0.6, "film's_bonds_changed": {"broken": {"Si–Si": 3}, "made": {"Si–Si": 2}}, "neighbours_Å": "Si 2.64, Si 2.67, Si 2.67, Si 2.69, Si 2.77, Si 2.78, Si 2.81, Si 2.87, Si 3.00, Si 3.04", "cell's_moment_μB": 0, "atoms_within_3.6_Å_of_the_guest_xyz": "Si -2.40 -0.75 0.79; Si -0.69 1.11 -2.33; Si 1.37 2.16 0.76; Si 0.76 -2.29 -1.20; Si -0.75 -1.09 2.43; Si -0.71 2.62 -0.58; Si 0.91 -2.36 1.23; Si 0.39 0.96 2.67; Si -2.47 1.59 0.65; Si 2.99 0.52 -0.03; Si 2.95 -1.24 1.59"}, "cell 3": {"from_its_crystal_eV": -0.12, "charge_correction_in_that_eV": 0.52, "film's_bonds_changed": {"broken": {"Si–H": 6, "Si–Si": 13}, "made": {"Si–H": 6, "Si–Si": 12}}, "neighbours_Å": "Si 2.62, Si 2.62, Si 2.68, Si 2.71, Si 2.74, Si 2.74, Si 2.75, Si 2.82, Si 2.93", "cell's_moment_μB": 0, "lowest_empty_level": {"over_the_film's_valence_edge_eV": 0.45, "share_on_the_guest": 0.25}, "atoms_within_3.6_Å_of_the_guest_xyz": "Si -2.51 -0.50 0.59; Si 0.25 -1.18 -2.33; Si -1.10 0.88 -2.28; Si 2.28 1.46 0.17; Si 1.17 -1.73 1.77; Si -1.69 1.52 1.54; Si 0.10 2.68 0.60; Si 0.27 -2.79 -0.29; Si 2.24 0.22 -1.88; Si 2.77 0.03 1.98; H -0.09 1.57 -3.15"}}}}, "charges_with_no_value": {"+3": "In r²SCAN a hole lies in the film, or in a new bond between its anions, in most or all of the cells.", "+4": "In r²SCAN a hole lies in the film, or in a new bond between its anions, in most or all of the cells."}, "doubts": ["Some of these results are doubtful; see the notes after them."], "notes_on_the_results": {"doubts": ["No lower charge than the stablest was tried.", "At charge 0 in cell 3, the film ends 2.02 eV lower in r²SCAN once the guest is taken out again, and that gain isn't counted.", "At charge 0, the cells' sites rank quite differently in PBEsol than in r²SCAN, so the mean there is probably too high, and its levels unsure.", "At charge +1 in cell 3, the film is close to its structure at another charge, which ends 2.07 eV lower in r²SCAN once the guest is taken out, and that gain isn't counted here either.", "At charge +1, the cells' sites rank quite differently in PBEsol than in r²SCAN, so the mean there is probably too high, and its levels unsure.", "At charge +2 in cell 3, the film ends 2.07 eV lower in r²SCAN once the guest is taken out again, and that gain isn't counted.", "At charge +2, the cells' sites rank quite differently in PBEsol than in r²SCAN, so the mean there is probably too high, and its levels unsure."]}, "run_times": ["the guest's starting places, by geometry alone, 3 runs: 10 to 14 s each on 4 vCPUs (AMD EPYC 9755).", "relaxations with a learned potential, and not DFT, 30 runs (121 atoms): 2 to 22 s each on one shared H100.", "relaxations at each charge, in r²SCAN at the searches' cutoff, in our DFT code, 3 runs (121 atoms): 211 to 283 s each on one H100.", "single points in r²SCAN, then r²SCAN+rVV10, then PBEsol, with the search for lower states, in our DFT code, 15 runs (120 to 121 atoms): 88 to 808 s each on 8 vCPUs (AMD EPYC, AMD EPYC 9755).", "single points in HSE06, then DD-PBE0, with the search for lower states, in our DFT code, 3 runs (120 atoms): 24 to 35 s each on one H200.", "relaxations of the film with the guest taken out, in r²SCAN at the searches' cutoff, in our DFT code, 3 runs (120 atoms): 1,804 to 2,094 s each on 4 vCPUs (AMD EPYC 9755).", "single points in r²SCAN, with the search for lower states, in our DFT code, 3 runs (120 atoms): 244 to 322 s each on 8 vCPUs (AMD EPYC 9755).", "single points in HSE06, then DD-PBE0, with the search for lower states, in our DFT code, 12 runs (121 atoms): 26 to 46 s each on one H100.", "relaxations at each charge, in r²SCAN at the searches' cutoff, in our DFT code, 2 runs (121 atoms): 2,082 to 3,167 s each on 4 vCPUs (AMD EPYC 9755).", "the free atom in r²SCAN, in our DFT code (1 atoms): 132 s on 8 vCPUs (AMD EPYC).", "the free atom in r²SCAN+rVV10, in our DFT code (1 atoms): 177 s on 8 vCPUs (AMD EPYC).", "the free atom in PBEsol, in our DFT code (1 atoms): 54 s on 8 vCPUs (AMD EPYC).", "the free atom in HSE06, in our DFT code (1 atoms): 108 s on 8 vCPUs (AMD EPYC).", "the free atom in DD-PBE0, in our DFT code (1 atoms): 132 s on 8 vCPUs (AMD EPYC 9755).", "the guest's own crystal, relaxed in r²SCAN, in our DFT code (2 atoms): 23 s on 8 vCPUs (AMD EPYC).", "the guest's own crystal, relaxed in r²SCAN+rVV10, in our DFT code (2 atoms): 26 s on 8 vCPUs (AMD EPYC).", "the guest's own crystal, relaxed in PBEsol, in our DFT code (2 atoms): 13 s on 8 vCPUs (AMD EPYC)."]}